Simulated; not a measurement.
{"formula": "BaTiOF4", "space_group": "Pbcm", "property": "core-level shift in X-ray photoemission", "of": {"line": "Ba 3d", "reference": "barium, in space group 229"}, "method": {"name": "r²SCAN without spin–orbit coupling, with a core electron taken out of one atom in a supercell of 112 atoms, and the valence electrons relaxed (ΔSCF). Our own script subtracts the reference crystal's result", "program": "VASP 6.6.1, with our DFT code and pydefect 0.10.1 for a charged supercell's images", "known_error": "In our tests on 16 lines of oxides with a gap, 11 shifts were 0.4 to 1.5 eV above the measured ones, by 1.1 on average, and the others, which were Ti's and those of the narrow-gap Bi₂O₂Se, were up to 0.8 below them."}, "notes": ["The hole leaves the supercell charged. The screening part includes a correction of +0.57 eV for its periodic images, with the electrons' permittivity of 2.7 to 3.4 that our DFT code gives in r²SCAN.", "Counted from the valence band's top, as the known error's measurements of such crystals are too, a shift tells as much of that top as of the atom's charge. Counted from the Fermi level, as most spectra are, the line would lie higher by up to that top's real distance from the conduction band. The top is r²SCAN's, whose error differs between kinds of state, so a small shift between two crystals with unlike tops may be the functional's.", "A positive shift is a higher binding energy than the reference's. The initial-state part is from the level's depth in the ground state, and the screening part is positive where the hole is screened less well than in the reference. Satellites, vibrations and surfaces are left out.", "The level's depth is from the crystal's own cell, and the screening part from two runs of the supercell with the same settings, with the hole and without. There the hole's atom is a species of its own, and the others may have softer PAW files.", "The reference was calculated at its measured structure.", "The remaining notes are on the crystal's structure and ground state.", "In a wide-gap oxide of Ti, V, Nb, Ta, Mo or W, the gap in r²SCAN is typically 0 to 15% below the measured edge of absorption, by our tests."], "structure": {"cell": {"a": 5.152, "b": 13.741, "c": 5.532}, "sites": [["Ba", "4d", 0.2415, 0.0932, 0.25], ["Ti", "4d", 0.186, 0.8232, 0.25], ["O", "4c", 0.9533, 0.25, 0], ["F", "4d", 0.1023, 0.4134, 0.25], ["F", "4d", 0.4905, 0.2647, 0.25], ["F", "8e", 0.3188, 0.5816, 0.5126]], "relaxed_in": "r²SCAN", "starting_structure": "a measured one from the Crystallography Open Database"}, "values": {"binding_energy_from_the_valence_band_top_eV": 777.73, "binding_energy_shift_eV": -2.77, "initial_state_part_eV": -5.35, "screening_part_eV": 2.57, "counted_from": "the valence band's top", "reference_counted_from": "the Fermi level"}, "ground_state": {"method": "r²SCAN", "program": "our DFT code", "energy_above_hull_meV_per_atom": 0, "magnetic_order": "none"}, "run_times": {"this_property": ["Our DFT code, r²SCAN DFPT permittivity and Born charges with their ground state (28 atoms, 24 k-points, further k-points of its own for the field's response): 29 s on 16 vCPUs (AMD EPYC).", "pydefect, image-charge correction: 2 s on 4 vCPUs (AMD EPYC).", "Its runs, timed or not, include those on its reference."]}}